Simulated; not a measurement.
{"material": "monolayer Bi₂Te₃ on Bi(0001)", "family": "contacts to monolayer semiconductors", "design": {"channel": "Bi2Te3", "contact": "Bi", "face": null}, "system": "monolayer Bi₂Te₃ on Bi(0001)", "channel": "Bi₂Te₃", "contact": "Bi", "contact_structure": "arsenic type", "contact_face": "(0001)", "method": "One unstrained sheet on a slab of the contact, relaxed in r²SCAN+rVV10 by our DFT code, with 0.1 eV of Gaussian smearing, from a structure that the learned potential PET-MAD had chosen and relaxed. The Fermi level and the electrostatic potential are from r²SCAN+rVV10 single points in our DFT code. The work of separation is from r²SCAN+rVV10 single points on the whole and its two parts, in our DFT code. The free sheet's HSE06 band edges, from our DFT code, with spin–orbit shifts from HSE06 runs with and without the coupling in our DFT code, are placed by the electrostatic potential at the sheet's innermost atoms. The values are the cells' weighted mean. The check against measurements used spin–orbit shifts from r²SCAN+rVV10 in VASP, and wasn't repeated with the shifts that are used here.", "check_against_measurements": {"summary": "Against published spectra of 18 monolayers on clean conductors (such as those of Bruix et al.), hole barriers were 0.20 eV off (root mean square, and 0.64 at worst), and the change from one channel to another 0.13 eV off, while three monolayer transistors' electron barriers (Xing et al. and Liu et al.) were 0.16 to 0.63 eV under the calculated ones. The change from one contact to another is much less sure: in those spectra it was 0.23 eV off, no better than predicting no change (0.20), and in devices, mostly of thicker flakes that were calculated as one sheet, it was 0.34 eV off against 0.42, a gain that rests on one laboratory's series, with only 5 of 14 large calculated changes measured at half their size or more. One more measured contact gave no result, as its relaxation didn't settle. A later comparison, with one spectrum each of MoSSe, WSSe, PtTe₂, phosphorene, arsenene and PbI₂ (such as that of Sakano et al.), was worse: their hole barriers were 0.38 eV off (0.73 for phosphorene), and a change of channel 0.41 eV, against 0.73 for predicting none. Beyond those, only the dichalcogenides of Mo and W, PtSe₂, InSe and GaSe were compared. The other properties, the metallic compounds and most of the other contacts weren't.", "properties": {"electron barrier": {"bar": "missed, with an error of 0.23 eV in a change of contact in spectra, against 0.20 for predicting no change, though it met the bar in devices and, over all the spectra, for a change of channel", "least_change_taken_as_resolved": "0.45 eV"}, "hole barrier": {"bar": "missed, with an error of 0.23 eV in a change of contact in spectra, against 0.20 for predicting no change, though it met the bar in devices and, over all the spectra, for a change of channel", "least_change_taken_as_resolved": "0.45 eV"}}, "failed": {"a barrier's change between two contacts, against spectra": "an error in a change of 0.23 eV, against a bar of 0.40 and 0.20 for predicting no change, though it beat that against devices"}}, "limits": "This is an ideal, clean and static contact to an undoped sheet, unlike a metal that is evaporated straight onto one. The free sheet's edges are moved rigidly, which leaves out the contact's screening of the gap and the mixing of their states. Barriers read from transistors can be far lower. Only pure Fe, Co and Ni have spin, and no charge density wave is looked for, though a contact's free top layer can relax into one. The sheet can shift one thin slab's work function by up to about 0.3 eV.", "caution": "Some of these results are doubtful; see the notes after them.", "definitions": "The electron barrier is the sheet's conduction edge less the Fermi level, and the hole barrier the Fermi level less its valence edge. The spacing is between the two facing planes of atoms. The work of separation parts the two without letting either relax.", "free_sheet": {"structure": "quintuple layer", "lattice_A": [4.372, 4.372], "ionisation_energy_eV": 5.577, "electron_affinity_eV": 5.139}, "values": {"electron_barrier_eV": -0.904, "hole_barrier_eV": 1.342, "work_function_of_slab_underside_eV": 3.935, "vacuum_level_change_on_adding_sheet_eV": 0.326, "rigid_work_of_separation_J_per_m2": 0.433, "spacing_between_outer_planes_A": 2.626}, "cells": [{"contact_thickness": "6 planes", "contact_strains": [-0.0326, -0.0326], "area_A2": 16.55, "weight": 0.5, "values": {"electron_barrier_eV": -0.906, "hole_barrier_eV": 1.344, "work_function_of_slab_underside_eV": 3.94, "vacuum_level_change_on_adding_sheet_eV": 0.317, "rigid_work_of_separation_J_per_m2": 0.43, "spacing_between_outer_planes_A": 2.631}, "largest_force_eV_per_A": 0.003, "structure_from_learned_potential": {"cell_A": [[4.372, 0.0, 0.0], [-2.186, 3.786, 0.0], [0.0, 0.0, 34.798]], "symbols": ["Bi", "Bi", "Te", "Te", "Te", "Bi", "Bi", "Bi", "Bi", "Bi", "Bi"], "positions_A": [[-0.019, 2.542, 26.076], [-0.014, 5.054, 21.952], [2.167, 3.802, 23.98], [-0.014, 2.531, 20.199], [-0.022, 5.07, 27.798], [-0.009, -0.003, 17.442], [2.176, 1.259, 15.76], [0.0, 2.524, 13.106], [0.0, 0.0, 11.424], [2.186, 1.262, 8.687], [0.0, 2.524, 7.0]]}, "structure_after_dft": {"cell_A": [[4.372, 0.0, 0.0], [-2.186, 3.786, 0.0], [0.0, 0.0, 34.798]], "symbols": ["Bi", "Bi", "Te", "Te", "Te", "Bi", "Bi", "Bi", "Bi", "Bi", "Bi"], "positions_A": [[-0.011, 2.53, 25.911], [-0.011, 5.054, 21.824], [2.176, 3.792, 23.846], [-0.01, 2.53, 20.081], [-0.01, 5.054, 27.613], [-0.006, 0.003, 17.45], [2.181, 1.265, 15.775], [0.0, 2.524, 13.2], [0.0, 0.0, 11.532], [2.186, 1.262, 8.924], [0.0, 2.524, 7.256]]}}, {"contact_thickness": "8 planes", "contact_strains": [-0.0326, -0.0326], "area_A2": 16.55, "weight": 0.5, "values": {"electron_barrier_eV": -0.902, "hole_barrier_eV": 1.34, "work_function_of_slab_underside_eV": 3.931, "vacuum_level_change_on_adding_sheet_eV": 0.334, "rigid_work_of_separation_J_per_m2": 0.436, "spacing_between_outer_planes_A": 2.621}, "largest_force_eV_per_A": 0.019, "structure_from_learned_potential": {"cell_A": [[4.372, 0.0, 0.0], [-2.186, 3.786, 0.0], [0.0, 0.0, 39.131]], "symbols": ["Bi", "Bi", "Te", "Te", "Te", "Bi", "Bi", "Bi", "Bi", "Bi", "Bi", "Bi", "Bi"], "positions_A": [[-0.011, 2.516, 30.409], [-0.011, 5.05, 26.288], [2.17, 3.787, 28.314], [-0.013, 2.529, 24.537], [-0.016, 5.044, 32.131], [-0.006, -0.006, 21.789], [2.178, 1.256, 20.106], [0.0, 2.524, 17.459], [0.0, 0.0, 15.778], [2.186, 1.262, 13.089], [0.0, 2.524, 11.409], [0.0, 0.0, 8.688], [2.186, 1.262, 7.0]]}, "structure_after_dft": {"cell_A": [[4.372, 0.0, 0.0], [-2.186, 3.786, 0.0], [0.0, 0.0, 39.131]], "symbols": ["Bi", "Bi", "Te", "Te", "Te", "Bi", "Bi", "Bi", "Bi", "Bi", "Bi", "Bi", "Bi"], "positions_A": [[-0.008, 2.523, 30.188], [-0.008, 5.046, 26.105], [2.179, 3.785, 28.124], [-0.007, 2.522, 24.361], [-0.007, 5.047, 31.886], [-0.004, -0.001, 21.74], [2.182, 1.261, 20.065], [0.0, 2.524, 17.486], [0.0, 0.0, 15.816], [2.186, 1.262, 13.276], [0.0, 2.524, 11.609], [0.0, 0.0, 8.996], [2.186, 1.262, 7.331]]}}], "notes_on_the_results": {"notes": ["in the slab's own method the sheet's conduction edge lies at −0.12 eV from the Fermi level, so with 0.1 eV of smearing electrons enter that band and hold the Fermi level there; the electron barrier uses HSE06's edge with its spin–orbit shift, which lies at −0.79 eV from that one", "a negative electron barrier means that there is none, and its size is overstated, by up to 0.79 eV, since in the slab's own method, which has no spin–orbit coupling, that band begins to fill so much later"]}, "run_times": ["starting structure from the learned potential PET-MAD, 2 runs (11 to 13 atoms): 19 to 22 s each on 16 vCPUs (AMD EPYC).", "r²SCAN+rVV10 relaxation in our DFT code, 2 runs (11 to 13 atoms): 78 to 98 s each on 16 vCPUs (AMD EPYC, Intel Xeon).", "r²SCAN+rVV10 single point in our DFT code, 2 runs (11 to 13 atoms): 47 to 98 s each on 16 vCPUs (Intel Xeon).", "r²SCAN+rVV10 single points on the whole and its two parts in our DFT code, 2 runs (11 to 13 atoms): 37 to 42 s each on 16 vCPUs (AMD EPYC).", "HSE06 run on the free sheet of Bi₂Te₃ for its spin–orbit shifts, without the coupling, started from r²SCAN, in our DFT code (5 atoms): 61 s on 16 vCPUs (Intel Xeon).", "HSE06 run on the free sheet of Bi₂Te₃ for its spin–orbit shifts, with the coupling, started from r²SCAN, in our DFT code (5 atoms): 1,877 s on 16 vCPUs (Intel Xeon)."]}